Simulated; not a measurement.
{"step": "Ru(acac)2(CO)2* → Ru(acac)(CO)2* + acac*", "covered_by": "O*, 12 in the cell, or 7.5 a nm²", "abbreviations": {"acac": "acetylacetonate, C5H7O2"}, "face": "Ru(0001)", "about": "Part of a network of reactions for the thermal atomic layer deposition of Ru on itself. The slab was cut from the crystal at rev-vdW-DF2's lattice (a = 2.711, c = 4.276 Å), and is 6.4 Å thick, with its lowest 50% of atoms held. In rev-vdW-DF2's tests of this slab with Cl, CO and an adatom, a finer k-mesh than the energies' moved an energy of adsorption by up to 0.01 eV (0.5%), a wider cell (where the site was the same) by 0.01 eV (0.6%), and more held layers by 0.07 eV (3.3%), where the percentages are of those energies' mean size.", "method": "Plane-wave PAW DFT in our DFT code. rev-vdW-DF2 made the structures and vibrations, from starts that learned potentials proposed, and r²SCAN+rVV10, optB88-vdW and RPBE are single points on those structures. optB88-vdW is close kin to rev-vdW-DF2, so their agreement shows little. RPBE has no dispersion, so it binds large fragments too weakly, to the slab and to each other. A star marks what is adsorbed. Energies are electronic, with no zero-point energy unless they say so. PET-MAD ran with D3 dispersion. The slab is Ru100, with its lowest 50 atoms held, in a cell of 1.59 nm² by 27.5 Å, with a dipole correction. Its k-mesh is 2×2 shifted for structures and 3×3 shifted for energies, which are extrapolated from a Gaussian smearing of 0.2 eV. Each energy had a search for lower electronic states. rev-vdW-DF2's also tested for a magnet, and the other methods have spin only where it found one. In a bond or a structure the slab's atoms are marked (s) and the layer's (l), and z is from the slab's highest atom under the layer alone. Atoms count as bonded within 1.22 times the sum of their covalent radii plus 0.1 Å, and hollows of different stacking aren't told apart. Wavenumbers are with the slab held still, so by the reduced mass the stretch of a bond to one of its atoms is too low, by up to about half where that atom is much the lighter. The layer is held still too, so the stretch of a heavy atom's bond to one of its light atoms can be several times too low. The layer's copies are spectators, and whatever the equation names is added to them. Every structure has that same count, which stay whole on the slab but are arranged anew, and its energy is taken against the layer alone, as its own search arranged it, which needn't be the lowest way. What is added can squeeze the spectators into the rest of a small cell, which can cost more than on a wide face at this coverage. Only a metal atom that is added, bare or in a complex, may bond to spectators, and not if one of its ligands is their like. Any other bond to one counts as another species, and so as another step. Whether such a layer would form, or last at a process's temperature, isn't tested here. Each reactant and product is at its lowest found, in a cell of its own with the whole layer. But Ru(acac)2(CO)2* was sought by landing the free molecule, so a lower form may lie behind a barrier. A path may pass through such a form, and the values still count from the given one.", "the_layer_alone_in_rev-vdW-DF2": {"copies_by_their_bonds": {"O to 3 Ru": 12}}, "search": "The learned potential PET-MAD began 32 scans, tried tops in 112 further arrangements of the spectators, and refined the lowest. DFT tried 3 of its lowest paths, and a lower one may exist. Moves between sites, of the spectators too, are taken to be faster than the step.", "known_errors": ["Against 15 barriers of small molecules on Ru, Rh, Ir and NiAl, derived from measurements (three are those of functionals that match molecular beams, one of them RPBE), the mean absolute error was 0.41 eV (46% of the mean size) in rev-vdW-DF2, 0.50 (55%) in r²SCAN+rVV10, 0.35 (39%) in optB88-vdW and 0.16 (18%) in RPBE. On average rev-vdW-DF2 put the 7 from the gas 0.56 eV (77%) too low, the 5 splittings on the surface 0.29 eV (31%) too low and the 3 recombinations 0.28 eV (22%) too high. In rev-vdW-DF2, 29 differences between them of over 0.2 eV (0.87 on average) were 58% off, and 86% had the right sign. So rev-vdW-DF2 missed our pass mark (0.2 eV and 25%, with differences under 50% off and 85% right in sign). RPBE met it. Trends between faces are barely tested. No measured case had a halogen, a precursor or a large ligand, or was on Mo or a silicide.", "In all 26 whole reactions that were checked against tabulated enthalpies (of metal halides, carbonyls and RuO₄), all four methods put the way from the gaseous precursor to the film too far uphill, by a mean 1.6 to 1.9 eV a molecule (47% to 57% of the mean size). Their spread doesn't show this error, and how it's shared among the steps is unknown.", "That check is of clean faces. Among spectators only two values were checked, water's binding among O on Ru and CO's barrier to burning among O on Rh (with 0.44 of a layer, against the measured 0.5), and the mean absolute error was 0.18 eV (20% of the mean size) in rev-vdW-DF2, 0.33 (37%) in r²SCAN+rVV10, 0.18 (21%) in optB88-vdW and 0.27 (30%) in RPBE. These are too few for a pass.", "A lower arrangement may exist. A fragment that is no step's reactant has seldom had such a start.", "Of 161 random states and tops on covered faces, a search twice as long from another seed found one lower by over 0.1 eV for 29 (18%), by 1.12 eV at most, and only a higher one for 25. It found one for 1 of the 2 that had none.", "In 14 random cases with no spin in the narrower cells, VASP's r²SCAN+rVV10 gave the saddles' heights over their two ends within 0.008 eV of this program's on average (1.0% of their mean size), and 0.04 eV at worst."], "outcome": "On the lowest proposed path DFT couldn't converge this step's saddle, so the barrier is only an estimate, which may be too high or too low. The top is no stationary point: DFT relaxed it with its reacting coordinates held where PET-MAD's path was highest, and with springs on any other bond within the adsorbate that was about to part. ", "top_above_the_reactants_eV": {"clean": {"rev-vdW-DF2": 0.7, "r²SCAN+rVV10": 0.76, "optB88-vdW": 0.62, "RPBE": 0.78}}, "top_above_the_free_molecule_eV": {"clean": {"rev-vdW-DF2": -2.18, "r²SCAN+rVV10": -2.94, "optB88-vdW": -2.14, "RPBE": 1.31}}, "in_rev-vdW-DF2": {"apart": {"Ru(acac)2(CO)2*": "Ru to 1 Ru; O to 1 Ru (×3); C to 1 Ru (×2); H to 1 Ru; C to 2 Ru"}, "at_the_top": {"bonds_to_the_slab_Å": {"Ru1–Ru(s)": [2.78], "O7–Ru(s)": [2.11], "C8–Ru(s)": [2.24], "C10–Ru(s)": [2.51], "H12–Ru(s)": [1.96], "O15–Ru(s)": [2.07], "O33–Ru(s)": [2.33]}, "own_bonds_Å": {"C2–C6": 1.49, "C6–O7": 1.27, "C6–C8": 1.45, "C8–C10": 1.45, "C10–C11": 1.5, "C11–H12": 1.15, "C10–O15": 1.32, "C16–C20": 1.51, "Ru1–O21": 2.12, "C20–O21": 1.29, "C20–C22": 1.4, "C22–C24": 1.41, "C24–C25": 1.5, "Ru1–O29": 2.08, "C24–O29": 1.27, "Ru1–C30": 1.88, "C30–O31": 1.15, "Ru1–C32": 1.79, "C32–O33": 1.19}, "bader_charge_e": -0.55, "bader_charges_e": {"Ru1": 0.97, "C2": 0.01, "C6": 0.82, "O7": -1.09, "C8": -0.14, "C10": 0.61, "C11": -0.04, "O15": -1.09, "C16": 0.02, "C20": 0.74, "O21": -1.11, "C22": -0.06, "C24": 0.78, "C25": 0.01, "O29": -1.1, "C30": 0.97, "O31": -1.09, "C32": 0.79, "O33": -1.13}, "work_function_eV": {"the_layer_alone": 6.06, "with_it": 4.75}, "wavenumbers_cm-1": "20 31 42 50 60 80 84 90 98 104 114 129 132 136 138 150 159 162 168 199 205 226 239 241 258 264 269 282 353 381 393 405 412 417 456 477 484 524 525 537 542 574 582 630 637 646 664 776 835 887 903 924 931 949 977 979 993 1001 1006 1013 1017 1135 1182 1198 1250 1260 1319 1332 1342 1347 1374 1376 1383 1403 1410 1418 1423 1426 1443 1473 1486 1507 1548 1753 1989 2458 2911 2941 2945 2950 3004 3011 3011 3046 3050 3051 3054 3056 3105", "to_the_nearest_spectators_Å": ["H14–O(l) 2.60", "H9–O(l) 2.64", "H12–O(l) 2.64"]}}, "notes": ["On the clean face, the reactants are still whole on both sides of the saddle, so it only changes how they're bound.", "In RPBE the reactant lies above the free molecule at this structure, so barriers and rates from that state mean little there."], "doubts": ["The barrier to getting through the layer from the gas has no estimate here, and may be what limits this step."], "run_times": ["a search for a fragment's layers with the learned potential PET-MAD (137 atoms): 3,325 s on 16 vCPUs (AMD EPYC).", "anneals by molecular dynamics, and relaxations with a learned potential, and not DFT (112 atoms): 113 s on one shared H100.", "relaxations with a learned potential, and not DFT (112 atoms): 1 s on one shared H100.", "rev-vdW-DF2 relaxation of a slab in our DFT code, 4 runs (112 atoms): 83 to 99 s each on 16 vCPUs (AMD EPYC).", "rev-vdW-DF2 single point on a slab in our DFT code, with a search for lower electronic states, 3 runs (112 atoms): 66 to 700 s each on 16 vCPUs (AMD EPYC).", "a search for a fragment's poses with the learned potential PET-MAD (133 atoms): 1,183 s on 16 vCPUs (AMD EPYC).", "a search for a step's saddles with the learned potential PET-MAD, 3 runs (133 to 145 atoms): 2,497 to 4,660 s each on 16 vCPUs (AMD EPYC).", "a search for a fragment's poses among spectators with the learned potential PET-MAD (145 atoms): 1,047 s on 16 vCPUs (Intel Xeon).", "rev-vdW-DF2 search for a saddle and its ends in our DFT code, with the learned potential PET-MAD choosing the steps (145 atoms): 13,617 s on 16 vCPUs (AMD EPYC).", "r²SCAN+rVV10 single point on a slab in our DFT code, with a search for lower electronic states, 2 runs (112 to 145 atoms): 411 to 852 s each on 16 vCPUs (AMD EPYC, Intel Xeon).", "optB88-vdW single point on a slab in our DFT code, with a search for lower electronic states, 2 runs (112 to 145 atoms): 93 to 206 s each on 16 vCPUs (AMD EPYC).", "RPBE single point on a slab in our DFT code, with a search for lower electronic states, 2 runs (112 to 145 atoms): 111 to 126 s each on 16 vCPUs (AMD EPYC).", "a run of our DFT code that needed more memory (145 atoms): 506 s on 16 vCPUs (AMD EPYC).", "rev-vdW-DF2 single point on a slab in our DFT code, with a search for lower electronic states (145 atoms): 2,123 s on 32 vCPUs (Intel Xeon).", "rev-vdW-DF2 force constants of an adsorbate by finite differences in our DFT code, 6 runs (145 atoms): 1,227 to 4,808 s each on 16 vCPUs (AMD EPYC, Intel Xeon)."]}